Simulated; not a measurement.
{"property": "how strain changes a point defect's energies", "host": "zinc-blende CdTe", "formula": "CdTe", "defect": "In on a site of Cd paired with Na on a site of Cd", "symbol": "In_Cd–Na_Cd", "method": "Plane-wave PAW DFT, in a supercell of 256 sites with one k-point away from Γ, Gaussian smearing of 0.01 eV and no symmetry, at 0 K and without vibrations, dispersion or spin–orbit coupling. Each charge starts from its own lowest site, structure and spin, which a search of many sites, rebonded shapes and random moves had found in r²SCAN and HSE06, without strain and with an older build. Other low shapes or spins were tried again here, and any that came lower was taken. HSE06 relaxed the atoms to 0.005 eV/Å without strain, and to 0.01 at each strain of the series. DD-r²SCAN and r²SCAN each moved the atoms again, without strain. Each method has its own lattice and elastic constants, and its cutoff's middle is 390 eV in HSE06, 450 eV in DD-r²SCAN and 450 eV in r²SCAN. DD-r²SCAN is a dielectric-dependent global hybrid on r²SCAN, whose 13.3% of exact exchange is the inverse of r²SCAN's optical permittivity. Each relaxed cell was searched for lower electronic states. A strained one starts from the unstrained structure and magnetic order, so another form may come lower under strain. Dipoles come from the stress less the perfect supercell's, averaged over the defect's own symmetry.", "known_error": "Against measurements, and as a share of their mean size, HSE06 missed the volumes of 12 dopants in Si, Ge, GaAs and diamond by 20% on average, the pressure shifts of 16 levels in Si, Ge, GaAs and InP by 19%, and the traceless dipoles of 6 defects in Si and diamond by 26%, with every clear sign right. Most of those levels' shifts are largely the band's own. No other host was checked, and so no oxide or nitride.", "definitions": "Strain and stress are positive in tension. The conventional cell's a lies along x and its b in the plane of x and y, and tensors are listed as xx, yy, zz, yz, xz and xy. The elastic dipole is minus the formation energy's slope in the strain, with the atoms' chemical potentials fixed. The relaxation volume is that energy's slope in the pressure, where 1 Å³ is 6.24 meV/GPa. It's the crystal's change of volume at a fixed number of sites. An atom's listed neighbours are only its nearest, and may leave out bonds that are over about a tenth longer. Under biaxial strain the crystal is a film on the named plane with a free face, and under uniaxial stress a bar along the named direction with free sides, both by linear elasticity. Slopes are for the printed orientation under each equivalent plane or direction. The series takes at each sign the one that lowers the energy most, as if the defect could turn.", "notes": [], "host_crystal": {"space_group": "F-43m", "a_b_c_Å": {"HSE06": [6.564, 6.564, 6.564], "DD-r²SCAN": [6.542, 6.542, 6.542], "r²SCAN": [6.557, 6.557, 6.557]}, "volume_per_atom_Å3": {"HSE06": 35.35, "DD-r²SCAN": 34.99, "r²SCAN": 35.25}, "bulk_modulus_GPa": {"HSE06": 40, "DD-r²SCAN": 42, "r²SCAN": 40}, "elastic_constants_in_HSE06_GPa": {"C11": 52, "C12": 33, "C44": 20}, "band_gap_eV": {"HSE06": 1.5, "DD-r²SCAN": 1.83, "r²SCAN": 1.17}, "gap_under_pressure_meV_per_GPa": {"HSE06": 86.0, "DD-r²SCAN": 83.7, "r²SCAN": 79.7}}, "states": [{"charge": 0, "net_spin_μB": 0, "structure_in_HSE06": {"point_group_within_0.04_Å": "m", "in_words": "One Na has 4 Te at 2.95 to 3.00 Å, and lies on a site of Cd, which in the perfect crystal has 4 neighbours at a mean 2.84 Å. One In has 4 Te at 2.77 to 2.83 Å, and lies on a site of Cd, which in the perfect crystal has 4 neighbours at a mean 2.84 Å.", "nearest_atoms_Å": ["Na -1.66 -1.66 0.02", "In 1.66 1.66 -0.02", "Te 0.09 0.09 -1.69", "Te 3.30 3.30 -1.61", "Te 3.25 0.01 1.65", "Te 0.01 3.25 1.65", "Te -3.36 -3.36 -1.69", "Te 0.05 -3.37 1.72", "Te -3.37 0.05 1.72"]}, "Bader_charges_and_volumes_in_HSE06": "Na +0.81 e and 10.5 Å³; In +0.89 e and 24.9 Å³; the perfect host's Cd +0.63 e and 24.9 Å³; the perfect host's Te -0.63 e and 45.7 Å³", "elastic_dipole_eV": {"HSE06": [3.0, 3.0, 2.8, 0.0, 0.0, 0.2], "DD-r²SCAN": [3.1, 3.1, 2.8, 0.0, 0.0, 0.2], "r²SCAN": [3.1, 3.1, 2.8, 0.0, 0.0, 0.1]}, "relaxation_volume_Å3": {"HSE06": 12.0, "DD-r²SCAN": 11.5, "r²SCAN": 11.8}, "slopes_of_the_formation_energy": {"meV_per_%_of_biaxial_strain": {"(0 0 1)": {"HSE06": -25, "DD-r²SCAN": -24, "r²SCAN": -24}, "(0 1 0), (1 0 0)": {"HSE06": -18, "DD-r²SCAN": -18, "r²SCAN": -17}}, "meV_per_%_of_strain_under_uniaxial_stress": {"[1 1 0]": {"HSE06": -14, "DD-r²SCAN": -14, "r²SCAN": -13}, "[1 -1 0]": {"HSE06": -11, "DD-r²SCAN": -11, "r²SCAN": -10}, "[1 0 -1], [0 1 1], [0 1 -1], [1 0 1]": {"HSE06": -9, "DD-r²SCAN": -9, "r²SCAN": -9}}}}], "agreement_of_the_methods": "Each of the defect's volumes and slopes has 3 methods. Of the 6 that aren't close to zero, they agree on every sign, and their range is a median 6% of the largest size.", "series_in_HSE06": {"hydrostatic_pressure": {"volume_change_%": [-1.5, 0.0, 1.5], "pressure_GPa": [0.61, 0.0, -0.57], "band_gap_eV": [1.552, 1.501, 1.45], "charge_0": {"change_in_formation_energy_meV": [43, 0, -45], "mean_distance_from_Na_to_its_4_nearest_Te_Å": [2.94, 2.964, 2.986], "mean_distance_from_In_to_its_4_nearest_Te_Å": [2.806, 2.817, 2.829]}}, "biaxial_strain_on_(0 0 1)_unless_another_is_named": {"strain_%": [-2.0, -1.0, 0.0, 1.0, 2.0], "stress_GPa": [-0.88, -0.43, 0.0, 0.41, 0.79], "volume_change_per_unit_strain": 0.7, "band_gap_eV": [1.487, 1.497, 1.501, 1.427, 1.356], "charge_0": {"plane": ["(0 1 0)", "(0 1 0)", null, "(0 0 1)", "(0 0 1)"], "change_in_formation_energy_meV": [28, 16, 0, -27, -58], "mean_distance_from_Na_to_its_4_nearest_Te_Å": [2.944, 2.954, 2.964, 2.976, 2.989], "mean_distance_from_In_to_its_4_nearest_Te_Å": [2.806, 2.812, 2.817, 2.821, 2.826]}}, "uniaxial_stress_along_[1 1 0]_unless_another_is_named": {"strain_%": [-1.0, 0.0, 1.0], "stress_GPa": [-0.42, 0.0, 0.41], "volume_change_per_unit_strain": 0.35, "band_gap_eV": [1.472, 1.501, 1.464], "charge_0": {"direction": ["[1 0 -1]", null, "[1 1 0]"], "change_in_formation_energy_meV": [8, 0, -16], "mean_distance_from_Na_to_its_4_nearest_Te_Å": [2.959, 2.964, 2.971], "mean_distance_from_In_to_its_4_nearest_Te_Å": [2.814, 2.817, 2.818]}}}, "run_times": ["r²SCAN relaxation and search for lower states of the perfect supercell, in the DFT code (256 atoms): 874 s on 32 vCPUs (Intel Xeon).", "r²SCAN relaxation, in the DFT code, 2 runs (256 atoms): 412 to 606 s each on 32 vCPUs (AMD EPYC 9755).", "HSE06 relaxation and search for lower states of the perfect supercell, in the DFT code (256 atoms): 171 s on one H100.", "HSE06 relaxation and search for lower states, in the DFT code (256 atoms): 178 s on one H100.", "HSE06 relaxations and searches for lower states under strain of the perfect supercell, in the DFT code, 5 runs (256 atoms): 313 to 651 s each on one H100.", "HSE06 relaxations and searches for lower states under strain, in the DFT code (256 atoms): 1,241 s on one H100.", "DD-r²SCAN relaxation and search for lower states of the perfect supercell, in the DFT code (256 atoms): 246 s on one H100.", "DD-r²SCAN relaxation and search for lower states, in the DFT code (256 atoms): 244 s on one H100.", "r²SCAN relaxation and search for lower states, in the DFT code (256 atoms): 1,057 s on 32 vCPUs (AMD EPYC 9755)."]}